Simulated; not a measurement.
{"property": "core-level binding energies and their shifts (XPS)", "surface": "Ru(0001), with a quarter layer of O in hcp hollows (2×2)", "species": "C2H6 (ethane), adsorbed whole. 1 of its H is bonded to 1 Ru of the surface.", "structure_from": "r²SCAN+rVV10 in our DFT code relaxed it, after a search with a learned potential. It's the lowest structure found in which the adsorbate stays whole, and its reactions, which may lead lower, weren't searched for. In that functional it lies at -0.53 eV from the clean slab and the free adsorbate.", "series": ["Core levels after adsorption of ethyl compounds, EtX, on Ru(0001), with a quarter layer of O in hcp hollows (2×2), changing the head group X", "Core levels after adsorption of the C2 hydrocarbons on Ru(0001), with a quarter layer of O in hcp hollows (2×2), changing the order of the C–C bond", "Core levels after adsorption of C2H6 on metals with adsorbed O, changing the metal, with its usual cover of O", "Core levels after adsorption of C2H6 on the metals, nitrides and oxides that meet in selective deposition, changing the surface", "Core levels after adsorption of C2H6 on Ru(0001), changing how the surface is ended"], "slab": "The slab was cut from the bulk crystal, with 4 atomic layers. The lowest 2 are held at the bulk's places. Here its cell has 64 Ru, 4 O, 2 C and 6 H in all, on 1.01 nm², which makes 0.99 of the added species per nm².", "definition": "A binding energy is the energy that takes one electron out of that atom's core shell, with the other electrons relaxed and the nuclei held, as in the main line of an X-ray photoelectron spectrum (XPS). It counts from the Fermi level. For a shift from a gas, the clean face's work function is added. A shift is this line less the other, so that a positive one is a higher binding energy. Its initial-state part is the change in the depth of the shell's Kohn–Sham level without a hole, and its final-state part is the rest, which is negative where the hole is better screened. Satellites, multiplets and vibrations are left out.", "method": "Plane-wave PAW DFT in VASP 6.6.1, in r²SCAN, RPBE and PBEsol, all on that one structure, with a cutoff of 450 eV, real-space projectors, Gaussian smearing of 0.15 eV, a shifted 3×3 mesh, and the Coulomb kernel cut off across the vacuum. The PAW files are Ru, O, C and H. Each energy is the difference of two self-consistent total energies, with and without the hole (ΔSCF). The hole is spherical and has no spin, and the rest of the core is frozen. The runs have no spin. The electron goes to the Fermi level. Our own classical correction, for a charge and its mirror image with the calculated dipole, takes out the repulsion of the hole's periodic images. Charges are Bader's, from critic2, and count the hole's own. They're only a rough guide to a shift, since a hole makes its atom's basin swell, and the border between two atoms of one element moves easily. So a species' gain of Bader electrons overstates what the hole draws from the slab, most of all where its atom is bonded to the surface. A bond here is a distance within about 0.4 Å of the sum of two covalent radii.", "scale": "The calculation gives only differences, so each functional is made to match one measured line of each element, which no shift depends on: C 1s at 290.84 eV in CH4 gas (as given by Wang and Chong, 2025); Ru 3d5/2 at 280 eV from the Fermi level in ruthenium (as given by the X-Ray Data Booklet).", "known_errors": "Our lab check was on faces of metals, clean and with atoms or small molecules. r²SCAN missed 19 measured shifts of the substrate's own top atoms by 0.07 eV on average, or 20% of their mean size (RPBE by 0.06 eV and PBEsol by 0.06 eV), and by 0.1 at most, and had the right sign in 15 of the 15 of 0.2 eV or more. It missed 34 binding energies by 0.20 eV on average, or 0.05% (RPBE by 0.26 eV and PBEsol by 0.27 eV), and by 0.7 at most. In a change of those from one species or surface to another it missed by 0.29 eV, or 23% of the changes' mean size. That met our own marks. On the molecules by which we chose the PAW files, r²SCAN's shifts differed on average from those of all-electron PySCF, whose whole core relaxes, by 0.05 eV for C (1%; 10 molecules; 0.03 eV in the final-state part alone) and 0.34 eV for Ru (5%; 3 molecules; 0.07 eV in the final-state part alone). In tests on Al, Cu or Ru, a line moved by 0.02 eV on average and 0.07 at most with the holes twice as far apart, at the same coverage (6 holes, in PBEsol); by 0.01 eV on average and 0.02 at most with a finer k-mesh (6 holes, in PBEsol); by 0.04 eV on average and 0.14 at most with a cutoff of 600 eV and exact projectors (6 holes, in r²SCAN). At the top of a tall species the holes' distance moved one by 0.11 eV. No thicker slab of a metal was tested. No shift of a surface species from a free molecule was checked against measurements, and such a one also has the error of the face's vacuum level. The lines are for this coverage, and include the field of the species in the other cells. In three PBEsol tests outside metals, a quarter of the coverage moved a line by 0.14 to 0.37 eV, or 14 to 27% of the species' change to the vacuum level. A line also depends on its structure: bonds 0.02 Å shorter moved one molecule's Hf 4f by 0.22 eV.", "substrate": {"about": "Its own lines are of a hole in a supercell of 96 atoms of the bulk crystal, at the slab's calculated lattice. The scales' crystals have lattices of their own, so even a pure metal's line can differ a little from the one that sets its scale.", "binding_energy_eV": {"Ru 3d5/2": {"r²SCAN": 279.99, "RPBE": 280.0, "PBEsol": 279.99}}, "clean_face's_work_function_eV": {"r²SCAN": 5.21, "RPBE": 5.02, "PBEsol": 5.3}, "work_function_with_the_species_in_r²SCAN_eV": 4.78}, "lines": [{"line": "C 1s", "atom": "C1", "which_is": "C in C2H6, bonded to 3 H and C", "atoms_like_it_with_itself": 1, "bond_lengths_ang": {"H": [1.09, 1.09, 1.09], "C": [1.52]}, "height_over_the_clean_face's_outermost_heavy_atom_ang": 2.4, "binding_energy_eV": {"r²SCAN": 284.37, "RPBE": 284.44, "PBEsol": 284.29}, "shifts": [{"from": "free C2H6's C bonded to 3 H and C", "eV": {"r²SCAN": -1.14, "RPBE": -1.24, "PBEsol": -1.16}, "initial-state_part_in_r²SCAN_eV": 0.82, "final-state_part_in_r²SCAN_eV": -1.96}], "in_r²SCAN": {"bader_charge_without_and_with_the_hole_e": [0.04, -1.11], "species'_gain_of_bader_electrons_with_the_hole": 0.23, "correction_for_the_hole's_images_already_included_eV": -0.24}}, {"line": "C 1s", "atom": "C2", "which_is": "C in C2H6, bonded to 3 H and C", "atoms_like_it_with_itself": 1, "bond_lengths_ang": {"H": [1.09, 1.09, 1.13], "C": [1.52]}, "height_over_the_clean_face's_outermost_heavy_atom_ang": 1.6, "binding_energy_eV": {"r²SCAN": 284.1, "RPBE": 284.12, "PBEsol": 284.02}, "shifts": [{"from": "free C2H6's C bonded to 3 H and C", "eV": {"r²SCAN": -1.41, "RPBE": -1.56, "PBEsol": -1.43}, "initial-state_part_in_r²SCAN_eV": 1.41, "final-state_part_in_r²SCAN_eV": -2.82}], "in_r²SCAN": {"bader_charge_without_and_with_the_hole_e": [-0.04, -1.11], "species'_gain_of_bader_electrons_with_the_hole": 0.31, "correction_for_the_hole's_images_already_included_eV": -0.09}}, {"line": "Ru 3d5/2", "atom": "Ru3", "which_is": "surface Ru bonded to H and 9 Ru", "atoms_like_it_with_itself": 1, "bond_lengths_ang": {"H": [2.01], "Ru": "2.57 to 2.71"}, "height_over_the_clean_face's_outermost_heavy_atom_ang": -1.2, "binding_energy_eV": {"r²SCAN": 279.56, "RPBE": 279.58, "PBEsol": 279.62}, "shifts": [{"from": "the substrate's own line", "eV": {"r²SCAN": -0.43, "RPBE": -0.41, "PBEsol": -0.38}, "initial-state_part_in_r²SCAN_eV": -0.4, "final-state_part_in_r²SCAN_eV": -0.03}], "in_r²SCAN": {"bader_charge_without_and_with_the_hole_e": [0.03, -0.25], "correction_for_the_hole's_images_already_included_eV": 0.0}}], "agreement_of_the_functionals": {"shifts_whose_sign_they_agree_on": 3, "shifts_whose_sign_they_disagree_on": 0, "their_mean_span": "0.10 eV, or 10% of the shifts' mean size"}, "clean_face's_top_atoms'_binding_energies_in_r²SCAN_eV": ["Ru bonded to O and 9 Ru, 1.1 Å deep: 280.10", "Ru bonded to 9 Ru, 1.2 Å deep: 279.49", "Ru bonded to 12 Ru, 3.2 Å deep: 280.20"], "structure": {"about": "In Å, with z along the outward normal. The atoms with lines are numbered, and the rest of the species and the slab's nearest atoms follow.", "cell_ang": [[10.788, 0.0, 0.0], [-5.394, 9.343, 0.0], [0.0, 0.0, 21.0]], "atoms": ["C1 0.00 0.00 0.00", "C2 -1.29 -0.09 -0.79", "Ru3 -1.27 -0.19 -3.63", "H 0.41 -0.99 0.21", "H -0.17 0.51 0.95", "H 0.76 0.56 -0.55", "H -2.09 -0.63 -0.27", "H -1.11 -0.73 -1.70", "H -1.68 0.89 -1.06", "O -1.26 2.92 -2.44", "Ru -1.26 -1.78 -5.65", "Ru -2.64 0.60 -5.66", "Ru 0.11 0.60 -5.66", "Ru -2.53 -2.59 -3.57", "Ru -3.97 -0.11 -3.57", "Ru 0.01 -2.58 -3.58", "Ru -2.69 2.11 -3.58", "Ru 1.44 -0.10 -3.57", "Ru 0.17 2.10 -3.57", "O 1.44 -1.76 -2.44", "O -3.95 -1.75 -2.44"]}, "run_times": ["the ground state of a slab in VASP, in PBEsol and then RPBE and then r²SCAN (76 atoms): 1,446 s on 16 vCPUs (AMD EPYC).", "a core hole of a slab in VASP, in PBEsol and then RPBE and then r²SCAN, 3 runs (76 atoms): 1,319 to 1,843 s each on 16 vCPUs (AMD EPYC, Intel Xeon)."]}